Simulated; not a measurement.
{"formula": "AgAu2Zn2", "space_group": "P4/mbm", "property": "electric field gradients and quadrupole couplings", "method": {"name": "r²SCAN", "program": "dft", "known_error": "These runs use's own PAW data, which differ from the ground state's."}, "notes": ["The gradients are for atoms at rest. Vzz is the tensor's principal value of largest size. A coupling is the size of eQVzz/h, for the isotope's tabulated quadrupole moment Q (Stone, IAEA, INDC(NDS)-0833, 2021).", "Spin–orbit coupling is left out, which can move the gradients at and beside Au. In our tests it moved some heavy elements' by next to nothing, and Bi's in Bi₂Se₃ by over half."], "caution": "Some of these results are doubtful; see the notes after them.", "structure": {"cell": {"a": 7.492, "c": 2.957}, "sites": [["Ag", "2a", 0, 0, 0], ["Au", "4g", 0.1407, 0.6407, 0], ["Zn", "4h", 0.341, 0.841, 0.5]], "relaxed_in": "r²SCAN", "starting_structure": "a calculated one from the Alexandria database"}, "values": {"sites": {"Ag": {"Vzz_1e21_V_per_m2": 6.18, "asymmetry": 0.0}, "Au": {"Vzz_1e21_V_per_m2": 7.89, "asymmetry": 0.01, "Vzz_axis": "at right angles to c", "isotope": "197Au", "quadrupole_coupling_size_MHz": 104, "highest_NQR_line_MHz": 52.2}, "Zn": {"Vzz_1e21_V_per_m2": 4.01, "asymmetry": 0.65, "isotope": "67Zn", "quadrupole_coupling_size_MHz": 11.8, "highest_NQR_line_MHz": 3.31}}}, "ground_state": {"method": "r²SCAN", "program": "dft", "energy_above_hull_meV_per_atom": 30, "magnetic_order": "none"}, "notes_on_the_results": {"notes": ["At Au, a coarser mesh of k-points changes the gradient by 7%.", "Among the atoms of Au, Vzz lies along 2 different directions.", "By Löwdin's projections in the DFT code, Au's d orbitals hold 9.77 electrons, and dxy + dx²−y² − (dxz + dyz)/2 − dz² is −0.02, with z along the axis of Vzz. These counts move charge from anions to cations, so they compare only between sites with like neighbours, and to about 0.03 electron. A positive imbalance makes Vzz more positive, but uneven p orbitals, which aren't counted, often outweigh it.", "The gradient at Au is less sure than the known error says. Those of linear gold(I) were 11 to 38% too small, and those of square-planar gold(III) up to 1.9 mm/s off, most of all where the measured one is near zero.", "At Ag and Zn, a coarser mesh of k-points may change the gradient by up to a quarter, or by 0.04 × 10²¹ V/m² where it is small."]}, "run_times": {"this_property": ["r²SCAN single point with electric field gradients (10 atoms, 2,304 k-points): 2.4 min on 4 vCPUs (Intel Xeon).", "r²SCAN single point with electric field gradients on a coarser k-mesh as a check (10 atoms, 1,100 k-points): 16 s on 4 vCPUs (Intel Xeon).", "r²SCAN single point (10 atoms, 550 k-points): 46 s on 4 vCPUs (Intel Xeon).", "Together these used 14 vCPU-minutes."]}}